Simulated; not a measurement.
{"material": "amorphous SiO₂/largely crystalline HfO₂ with an oxide layer of 50% Al and 50% Ho, at 10.9×10¹⁴ cations/cm²", "family": "thinner and thicker dipole layers between amorphous silica and largely crystalline hafnia", "design": {"dopant": "Al", "codopant": "Ho", "share": 50, "cations": 12}, "added_cations_1e14_per_cm2": {"Al": 5.44, "Ho": 5.44}, "method": "Learned potentials made this structure. NEP89 quenched the two films, and PET-MAD relaxed them, and then, with every mass set to 25 u, melted the middle of the stack at 5000 K, held it at 3200 K for 4.5 ps, cooled it to 1400 K in 9 ps and then to 100 K, and relaxed it. r²SCAN in our DFT code at 500 eV (PAW, Γ point, dipole correction) then relaxed it for up to 12 steps, towards 0.12 eV/Å. Atoms tagged 0 stayed where the potentials put them, and those tagged 2 moved as one body. The undoped stacks' and crystalline oxides' values were calculated beforehand in our DFT code, with the same PAW files. A threshold shift is the vacuum step of a blank, which is the same stack with a layer of HfO₂, less this stack's. The learned potential is poor for open 4f shells, so it melted Y in place of Ho, and only the DFT relaxation tells the two apart. There Ho is trivalent, with its 4f electrons held in the core, so their levels are left out of the gap. The blank's layer has as many cations as this one. What HSE06 adds to the blank is taken from a blank with eight. No cell was tested for whether bonds still join the silica to the hafnia.", "check_against_measurements": "At this dose the method failed its check. With La, Al and Y, mean shifts from the blank were 0.37 V off, where predicting no shift gives 0.29, though the three came out in the measured order. From the stack with no layer, which wasn't the check's zero, they were 0.20 V off. The measured values were interpolated or scaled from other doses, and the other elements and quantities are unchecked at this one. Measured with Al alone, in other stacks: +40 mV for each 10¹⁴/cm² (Suarez-Segovia et al., IEEE Electron Device Letters), and +0.12 V for 0.56 nm of its oxide (Zheng et al., IEEE Transactions on Electron Devices, 2022). No measured shift was compared for Ho.", "limits": "There is no silicon channel, gate metal or fixed charge, and the layer was put at the interface by hand. The potentials have no explicit long-range electrostatics. PET-MAD's energies favour large dipoles more than r²SCAN's do, so it probably exaggerates differences between layers. The slab's free faces can set its gap. The melt's height is fixed by an assumed volume for each oxide, which the added thickness mostly repeats.", "note": "This is one small glass. Its step scatters from glass to glass by 0.6 to 1.2 V, depending on the layer, so only the mean of many is a prediction. A state's shares are as our DFT code divides it among the atoms, and another division would give other shares.", "caution": "Some of these results are doubtful; see the notes after them.", "zero_of_the_shifts": "The blank only adds HfO₂ to HfO₂, which should shift nothing, yet its vacuum step lies 0.41 ± 0.05 V from that of the stack with no layer, for an unknown cause. So the zero of these shifts is unsure by about that much, and those from the blank were mostly more negative than the measured ones. This layer's mean shift is negative from the blank and positive from the stack with no layer, so the calculation doesn't show which way it moves a threshold.", "threshold_shift_of_all_cells_V": {"mean": -0.282, "standard_error": 0.087, "cells": 128, "mean_from_the_stack_with_no_layer": 0.128}, "r2SCAN": {"vacuum_step_hafnia_less_silica_eV": -0.767, "slab_gap_eV": 4.47, "highest_filled_state_shares": {"O": 0.94, "Si": 0.0, "Hf": 0.04, "Ho": 0.02, "Al": 0.0}, "lowest_empty_state_shares": {"O": 0.64, "Si": 0.06, "Hf": 0.06, "Ho": 0.15, "Al": 0.09}, "threshold_shift_V": -1.278, "largest_force_left_eV_per_angstrom": 0.104, "dopants": {"Al": {"effective_coordination_number": 3.94, "oxygen_bond_angstrom": 1.767, "share_of_its_oxygens_on_Si": 0.45, "share_of_its_oxygens_on_Hf": 0.25}, "Ho": {"effective_coordination_number": 4.8, "oxygen_bond_angstrom": 2.237, "share_of_its_oxygens_on_Si": 0.32, "share_of_its_oxygens_on_Hf": 0.36}}, "Si_O_Si_bridges": 42, "oxygens_on_one_Si": 12, "O_O_bonds": 0}, "structure_from_the_learned_potentials": {"cell_angstrom": [10.5, 10.5, 30.0], "elements": "O O O O Si O O Si O O O Si O O Si O O Si O O O O O O O O O O Si O Si O Si O O Si O Si O O O O Si O Si O O Si O O Si Si Si O O Si O O O O O Si Si O Si Si O Si Si Si O O O O O O O O O O Hf Hf Hf Hf Hf O Hf O O Hf Hf O O O O O O O O Hf O O O Hf Hf O Hf O O Hf Hf O Hf O O Hf O O O O O O Hf O O Hf Hf Hf O O Hf Hf Hf O Hf O O O O O O O O O O Ho O O O O Ho O O Ho Al Ho O Al O Al O O O Al O O Ho Ho O O Al O Al O", "tags": "010000101011000010001100101101100111011101101010101010001111111000110110212121212221211122121222221122121221111222212111122112112111222211111221111111111111111111111111111111", "positions_angstrom": [[1.927, 1.31, 7.692], [8.184, 6.156, 12.151], [3.949, 4.829, 5.921], [0.362, 1.265, 5.571], [1.901, 1.433, 6.059], [4.692, 8.739, 5.437], [5.047, 7.638, 14.569], [2.369, 4.428, 6.051], [0.824, 9.531, 12.079], [0.579, 6.617, 7.495], [2.56, 1.153, 13.038], [4.256, 6.403, 13.774], [9.398, 4.539, 7.272], [5.057, 4.369, 8.122], [8.849, 8.543, 6.117], [2.846, 0.21, 5.545], [0.046, 9.999, 14.601], [0.757, 1.27, 8.809], [10.086, 7.746, 5.396], [2.122, 8.178, 5.916], [2.365, 8.099, 10.553], [9.088, 4.037, 11.008], [7.41, 8.107, 5.484], [7.438, 3.297, 8.497], [5.134, 0.129, 9.466], [5.612, 6.641, 6.731], [4.809, 8.148, 9.865], [3.766, 9.353, 12.238], [5.364, 5.053, 6.691], [10.341, 1.482, 12.871], [5.674, 1.109, 10.628], [6.166, 9.104, 7.555], [8.04, 3.655, 7.02], [4.421, 0.036, 14.512], [0.411, 5.052, 9.613], [8.963, 7.924, 9.283], [9.86, 1.13, 8.004], [3.9, 0.287, 12.98], [7.199, 0.677, 11.001], [0.543, 2.487, 9.815], [2.357, 2.89, 5.498], [7.979, 8.904, 10.103], [8.12, 5.353, 10.749], [6.804, 4.389, 6.21], [10.316, 10.352, 13.024], [1.598, 4.3, 7.507], [6.493, 8.866, 12.263], [5.981, 8.136, 6.247], [8.844, 9.826, 12.566], [1.528, 5.65, 5.296], [7.633, 9.68, 11.479], [9.491, 1.085, 6.417], [6.103, 3.815, 9.26], [8.904, 10.156, 5.965], [3.611, 9.394, 7.743], [0.962, 7.053, 5.978], [6.614, 4.893, 10.367], [10.418, 8.183, 9.904], [8.561, 6.37, 9.563], [1.152, 10.461, 9.69], [5.461, 2.598, 10.061], [1.084, 9.083, 10.539], [3.853, 8.089, 11.217], [8.875, 8.168, 7.691], [4.966, 9.235, 8.634], [0.256, 5.11, 8.01], [4.907, 4.977, 14.172], [0.188, 3.822, 10.647], [3.306, 9.262, 6.144], [8.392, 5.875, 13.735], [4.934, 1.127, 12.063], [8.444, 2.309, 6.197], [2.481, 6.709, 24.642], [5.966, 2.992, 20.914], [2.477, 1.46, 24.644], [9.102, 7.076, 16.95], [5.978, 9.149, 24.7], [2.401, 4.466, 17.175], [4.226, 1.499, 22.69], [4.294, 5.753, 19.057], [9.479, 5.338, 23.17], [4.229, 2.752, 24.274], [0.73, 8.001, 24.272], [9.588, 4.345, 19.369], [7.728, 8.002, 24.272], [9.308, 4.385, 17.325], [0.707, 7.081, 20.63], [9.487, 0.382, 21.024], [7.728, 1.502, 22.689], [0.729, 2.751, 24.273], [0.803, 1.833, 20.594], [2.479, 9.15, 24.704], [4.189, 8.534, 18.432], [0.73, 4.223, 22.884], [0.725, 1.5, 22.688], [2.479, 3.901, 24.702], [9.477, 6.706, 24.642], [7.726, 6.751, 22.687], [2.398, 5.68, 20.93], [2.49, 9.779, 19.126], [5.977, 6.708, 24.642], [9.479, 3.897, 24.695], [2.407, 0.378, 21.01], [2.481, 0.088, 23.175], [9.4, 9.746, 19.311], [5.978, 1.459, 24.644], [5.978, 5.338, 23.171], [6.628, 4.683, 16.717], [9.496, 2.891, 20.833], [7.637, 7.203, 20.542], [4.237, 1.838, 20.603], [7.728, 9.475, 22.884], [5.979, 0.088, 23.174], [9.479, 9.146, 24.695], [5.979, 3.9, 24.699], [7.719, 1.859, 20.665], [4.226, 6.749, 22.685], [9.864, 5.438, 14.25], [4.136, 0.485, 19.14], [0.529, 5.92, 18.938], [6.004, 5.694, 21.044], [4.228, 4.222, 22.885], [4.228, 8.0, 24.272], [5.823, 8.229, 20.581], [1.396, 7.214, 16.496], [7.729, 2.752, 24.273], [5.904, 9.834, 19.045], [5.927, 4.462, 19.447], [4.229, 9.473, 22.885], [0.586, 8.457, 18.92], [2.614, 4.369, 19.096], [4.164, 7.084, 20.523], [9.48, 0.088, 23.172], [0.732, 9.474, 22.886], [2.479, 5.337, 23.172], [7.728, 4.224, 22.883], [6.036, 0.401, 20.911], [0.768, 3.294, 19.087], [7.661, 3.316, 19.113], [9.493, 5.643, 21.007], [2.546, 2.93, 20.752], [9.479, 1.456, 24.645], [0.728, 6.749, 22.688], [6.05, 0.296, 17.169], [1.06, 3.754, 11.992], [0.612, 0.836, 16.57], [7.791, 7.244, 14.398], [4.219, 6.79, 12.163], [6.222, 2.311, 15.322], [7.013, 9.777, 14.913], [7.552, 2.143, 17.23], [4.361, 3.224, 18.985], [2.819, 6.539, 14.485], [1.431, 5.175, 15.456], [8.077, 5.621, 17.238], [3.283, 8.252, 16.21], [7.665, 8.668, 18.999], [1.413, 2.397, 13.053], [7.836, 0.725, 19.003], [6.47, 8.421, 13.923], [7.62, 5.865, 18.974], [9.603, 9.962, 17.26], [1.07, 3.047, 14.668], [6.113, 4.103, 15.089], [2.493, 8.228, 20.546], [9.206, 1.871, 15.934], [9.396, 3.091, 14.244], [8.91, 8.889, 15.597], [9.429, 8.183, 20.77], [2.298, 9.976, 17.03], [5.829, 0.539, 15.431], [0.76, 0.594, 18.958], [0.212, 7.19, 17.719], [7.576, 4.49, 14.126]]}, "structure_after_r2SCAN": {"cell_angstrom": [10.5, 10.5, 30.0], "elements": "O O O O Si O O Si O O O Si O O Si O O Si O O O O O O O O O O Si O Si O Si O O Si O Si O O O O Si O Si O O Si O O Si Si Si O O Si O O O O O Si Si O Si Si O Si Si Si O O O O O O O O O O Hf Hf Hf Hf Hf O Hf O O Hf Hf O O O O O O O O Hf O O O Hf Hf O Hf O O Hf Hf O Hf O O Hf O O O O O O Hf O O Hf Hf Hf O O Hf Hf Hf O Hf O O O O O O O O O O Ho O O O O Ho O O Ho Al Ho O Al O Al O O O Al O O Ho Ho O O Al O Al O", "tags": "010000101011000010001100101101100111011101101010101010001111111000110110212121212221211122121222221122121221111222212111122112112111222211111221111111111111111111111111111111", "positions_angstrom": [[1.927, 1.31, 7.692], [8.066, 6.318, 11.956], [3.949, 4.829, 5.921], [0.362, 1.265, 5.571], [1.901, 1.433, 6.059], [4.692, 8.739, 5.437], [4.604, 7.641, 14.409], [2.369, 4.428, 6.051], [0.69, 9.47, 12.006], [0.579, 6.617, 7.495], [2.348, 1.207, 12.754], [3.833, 6.428, 13.56], [9.398, 4.539, 7.272], [5.057, 4.369, 8.122], [8.849, 8.543, 6.117], [2.846, 0.21, 5.545], [-0.136, 10.15, 14.438], [0.757, 1.27, 8.809], [10.086, 7.746, 5.396], [2.122, 8.178, 5.916], [2.238, 8.065, 10.351], [8.992, 4.064, 10.969], [7.41, 8.107, 5.484], [7.438, 3.297, 8.497], [5.112, 0.099, 9.492], [5.612, 6.641, 6.731], [4.75, 8.092, 9.773], [3.568, 9.391, 11.998], [5.364, 5.053, 6.691], [10.117, 1.462, 12.557], [5.622, 1.094, 10.65], [6.166, 9.104, 7.555], [8.04, 3.655, 7.02], [4.0, -0.025, 14.364], [0.366, 5.079, 9.61], [8.846, 7.897, 9.261], [9.86, 1.13, 8.004], [3.648, 0.293, 12.797], [7.137, 0.652, 11.053], [0.529, 2.511, 9.8], [2.357, 2.89, 5.498], [7.825, 8.86, 10.057], [8.021, 5.378, 10.652], [6.804, 4.389, 6.21], [10.151, 10.355, 12.854], [1.598, 4.3, 7.507], [6.256, 8.824, 12.146], [5.981, 8.136, 6.247], [8.679, 9.673, 12.561], [1.528, 5.65, 5.296], [7.465, 9.597, 11.451], [9.491, 1.085, 6.417], [6.078, 3.782, 9.245], [8.904, 10.156, 5.965], [3.611, 9.394, 7.743], [0.962, 7.053, 5.978], [6.522, 4.875, 10.353], [10.274, 8.151, 9.913], [8.455, 6.324, 9.415], [1.084, 10.441, 9.66], [5.443, 2.564, 10.042], [0.973, 9.047, 10.466], [3.706, 8.083, 11.039], [8.875, 8.168, 7.691], [4.966, 9.235, 8.634], [0.256, 5.11, 8.01], [4.415, 4.973, 13.901], [0.102, 3.843, 10.611], [3.306, 9.262, 6.144], [8.014, 5.916, 13.524], [4.833, 1.116, 12.056], [8.444, 2.309, 6.197], [1.961, 7.1, 24.224], [5.454, 3.332, 20.522], [1.957, 1.851, 24.227], [8.68, 7.317, 16.59], [5.459, 9.541, 24.283], [1.937, 4.682, 16.815], [3.706, 1.891, 22.273], [3.779, 6.055, 18.647], [8.96, 5.729, 22.753], [3.709, 3.144, 23.857], [0.21, 8.393, 23.855], [9.088, 4.662, 18.981], [7.208, 8.394, 23.854], [8.822, 4.615, 16.958], [0.21, 7.427, 20.221], [9.0, 0.733, 20.613], [7.208, 1.893, 22.272], [0.209, 3.143, 23.856], [0.284, 2.157, 20.182], [1.96, 9.541, 24.286], [3.664, 8.793, 18.068], [0.211, 4.615, 22.467], [0.205, 1.892, 22.271], [1.96, 4.292, 24.284], [8.958, 7.098, 24.225], [7.206, 7.143, 22.27], [1.896, 6.029, 20.534], [1.98, 10.092, 18.742], [5.457, 7.1, 24.225], [8.959, 4.289, 24.278], [1.882, 0.73, 20.598], [1.962, 0.479, 22.758], [8.902, 10.064, 18.893], [5.459, 1.851, 24.227], [5.459, 5.73, 22.754], [6.232, 4.816, 16.271], [8.987, 3.246, 20.452], [7.148, 7.518, 20.112], [3.733, 2.172, 20.182], [7.209, 9.866, 22.467], [5.459, 0.48, 22.757], [8.96, 9.538, 24.278], [5.46, 4.291, 24.282], [7.226, 2.202, 20.247], [3.707, 7.141, 22.268], [9.453, 5.415, 14.059], [3.631, 0.773, 18.753], [0.074, 6.203, 18.558], [5.497, 6.042, 20.621], [3.709, 4.614, 22.467], [3.709, 8.392, 23.855], [5.316, 8.554, 20.189], [0.962, 7.412, 16.089], [7.21, 3.144, 23.855], [5.398, 10.124, 18.698], [5.421, 4.772, 19.05], [3.709, 9.864, 22.468], [0.112, 8.746, 18.494], [2.11, 4.675, 18.734], [3.658, 7.416, 20.09], [8.961, 0.479, 22.755], [0.213, 9.866, 22.468], [1.96, 5.729, 22.754], [7.209, 4.616, 22.466], [5.548, 0.752, 20.493], [0.256, 3.599, 18.7], [7.15, 3.639, 18.719], [8.942, 6.011, 20.578], [2.042, 3.264, 20.351], [8.96, 1.847, 24.228], [0.208, 7.14, 22.27], [5.61, 0.566, 16.877], [0.896, 3.822, 11.997], [0.163, 1.121, 16.216], [7.359, 7.215, 14.25], [4.014, 6.794, 11.967], [5.785, 2.39, 14.944], [6.592, 9.812, 14.707], [7.117, 2.439, 16.834], [3.863, 3.525, 18.581], [2.337, 6.613, 14.077], [0.982, 5.322, 15.12], [7.607, 5.863, 16.811], [2.804, 8.52, 15.878], [7.163, 8.987, 18.61], [1.163, 2.384, 12.96], [7.425, 1.073, 18.591], [6.051, 8.4, 13.806], [7.08, 6.186, 18.514], [9.109, 10.225, 16.849], [0.653, 2.976, 14.541], [5.709, 4.155, 14.692], [1.983, 8.57, 20.172], [8.7, 2.054, 15.484], [9.028, 3.141, 13.781], [8.578, 9.07, 15.229], [8.939, 8.529, 20.351], [1.819, 10.232, 16.665], [5.445, 0.632, 15.156], [0.255, 0.902, 18.538], [-0.213, 7.444, 17.323], [7.161, 4.514, 13.678]]}, "notes_on_the_results": {"known_limit": "Where our DFT code holds a lanthanide's 4f shell in the core, it uses pslibrary's PAW files with an added f projector. That projector was set by agreement with VASP, so a repeat in VASP isn't wholly independent. "}, "run_times": ["melt and quench of 2 cells with the learned potential PET-MAD, 64 runs (174 atoms): 2,247 to 5,195 s each on 4 vCPUs (AMD EPYC, Intel Xeon).", "r²SCAN relaxation in our DFT code, 128 runs (174 atoms): 154 to 872 s each on 16 vCPUs (AMD EPYC, Intel Xeon).", "HSE06 single point in our DFT code, 4 runs (174 atoms): 819 to 1,365 s each on 16 vCPUs (AMD EPYC, Intel Xeon)."]}